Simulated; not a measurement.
{"formula": "Hf3CP2", "space_group": "P-3m1", "property": "relaxed structure and formation energy", "method": {"name": "r²SCAN", "program": "dft", "known_error": "On compounds other than oxides and halides in our tests, it missed measured formation enthalpies by 0.06 eV per atom and volumes by 1.6% on average. Its competing phases and elements may have used any of our builds. Put on one zero, their energies agreed within 0.13 meV per atom in nine of ten, but about one magnetic run in fifty ended in another state."}, "notes": ["A learned potential took the relaxation's first steps, and DFT finished it. No distortion of lower symmetry was looked for, except any that an order of spins or orbitals brings, so the crystal may be unstable against one.", "The values with spin–orbit coupling rest on a further run, with no atom moved. All the others leave it out.", "The hull is built from a list of measured and predicted phases of these elements, in the same method. Most of those were relaxed by a learned potential and then loosely by DFT, which in a few left the potential's cell as it was.", "In our tests the cohesive energies of 22 transition metals missed by 0.4 eV per atom on average, and a compound carries its elements' errors in proportion.", "The states at the Fermi level are averaged over about 0.1 eV.", "A label such as Hf1 counts that element's sites, in the structure's order.", "Our list of phases has no other structure of this formula, so none was compared."], "structure": {"cell": {"a": 3.52, "c": 8.938}, "sites": [["Hf", "1a", 0, 0, 0], ["Hf", "2d", "1/3", "2/3", 0.3638], ["C", "1b", 0, 0, 0.5], ["P", "2d", "1/3", "2/3", 0.8235]], "relaxed_in": "r²SCAN", "before_relaxation": {"source": "a calculated one from the Alexandria database", "space_group": "P-3m1", "cell": {"a": 3.523, "c": 8.974}, "sites": [["Hf", "1a", 0, 0, 0], ["Hf", "2d", "1/3", "2/3", 0.3641], ["C", "1b", 0, 0, 0.5], ["P", "2d", "1/3", "2/3", 0.8231]]}}, "values": {"formation_energy_eV_per_atom": -1.22, "energy_above_hull_meV_per_atom": 100, "cohesive_energy_eV_per_atom": 6.8, "band_gap_eV": 0.0, "states_at_fermi_level_per_eV_per_atom": 0.3, "unenhanced_sommerfeld_coefficient_mJ_per_K2_per_mol_of_atoms": 0.7, "density_g_per_cm3": 10.55, "volume_Å3_per_atom": 15.99, "magnetic_order": "none", "formation_energy_with_spin_orbit_eV_per_atom": -1.216, "band_gap_with_spin_orbit_eV": 0.0, "states_at_fermi_level_with_spin_orbit_per_eV_per_atom": 0.3, "dimensions_of_bonding": 3, "is_polar": false, "nearest_neighbours_Å": {"Hf–C": 2.37, "Hf–P": 2.57}, "neighbours": {"Hf1": "6 P at 2.57 Å and 6 Hf at 3.52 Å [HfP₆ octahedron, angles 86 to 94°]", "Hf2": "3 C at 2.37 Å, 3 P at 2.63 Å and 9 Hf (3 at 3.17 and 6 at 3.52 Å) [HfC₃P₃ octahedron, angles 84 to 96°]", "C": "6 Hf at 2.37 Å", "P": "6 Hf (3 at 2.57 and 3 at 2.63 Å)"}, "lowest_mixture_of_other_formulas": [{"formula": "HfP", "space_group": "P6_3/mmc", "share_of_atoms": 0.556, "formation_energy_eV_per_atom": -1.437, "structure_is_from": "the Materials Project"}, {"formula": "Hf4C3P", "space_group": "P6_3/mmc", "share_of_atoms": 0.444, "formation_energy_eV_per_atom": -1.174, "structure_is_from": "OQMD"}], "energy_above_that_mixture_meV_per_atom": 100}, "notes_on_the_results": {"notes": ["Through its 6 P, Hf1 shares edges with 12 Hf, and corners with 6 Hf (Hf–P–Hf 178°). Through its 3 C and 3 P, Hf2 shares edges with 12 Hf, and corners with 6 Hf (Hf–C/P–Hf 178 to 180°).", "The formation energy is relative to hcp Hf, graphite and black P (measured enthalpies usually start from red P or else from white P, which lies higher).", "No lower state came from starting with parallel or opposed spins."]}, "run_times": {"relaxation_and_ground_state": ["The learned potential PET-MAD, first guess at the structure, which DFT may not use (6 atoms): 11 s on 4 vCPUs (Intel Xeon).", "r²SCAN single point, 7 runs: from 6 s (6 atoms, 144 k-points, spin-polarised) to 23 s (12 atoms, 200 k-points, spin-polarised, light settings) on 4 vCPUs (AMD EPYC), summing to 86 s.", "r²SCAN single point, 2 runs (12 atoms, 200 k-points, spin-polarised, light settings): 12 to 13 s each on 16 vCPUs (AMD EPYC).", "r²SCAN relaxation (6 atoms, 540 k-points, 5 steps): 12 s on 4 vCPUs (AMD EPYC).", "r²SCAN single point with band energies (6 atoms, 605 k-points, bands at 316 k-points): 13 s on 4 vCPUs (AMD EPYC).", "r²SCAN single point with density of states (6 atoms, 243 k-points, 1,944-point k-mesh for the density of states): 10 s on 4 vCPUs (AMD EPYC).", "r²SCAN+SOC single point with density of states (6 atoms, 243 k-points, 1,944-point k-mesh for the density of states): 15 s on 16 vCPUs (AMD EPYC).", "Together these used 19 vCPU-minutes."]}}